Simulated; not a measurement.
{"material": "amorphous SiO₂/largely crystalline HfO₂ with an oxide layer of 75% Al and 25% P", "family": "dipole layers between amorphous silica and largely crystalline hafnia", "design": {"dopant": "Al", "codopant": "P", "share": 25}, "added_cations_1e14_per_cm2": {"Al": 5.44, "P": 1.81}, "method": "Learned potentials made this structure. NEP89 quenched the two films, and PET-MAD relaxed them, and then, with every mass set to 25 u, melted the middle of the stack at 5000 K, held it at 3200 K for 4.5 ps, cooled it to 1400 K in 9 ps and then to 100 K, and relaxed it. r²SCAN at 500 eV (PAW, Γ point, dipole correction) then relaxed it for up to 12 steps, towards 0.12 eV/Å. Atoms tagged 0 stayed where the potentials put them, and those tagged 2 moved as one body. The undoped stacks' and crystalline oxides' values were calculated beforehand in the DFT code, with the same PAW files. A threshold shift is the vacuum step of a blank, which is the same stack with a layer of HfO₂, less this stack's. In trials with P alone, no chain of bonds joined the silica to the hafnia in 3 of 16 cells. The shift of such a cell is that of two separate faces with the oxide between them, and not of a bonded gate stack.", "check_against_measurements": "This method missed its check: for six elements, differences between mean shifts were 0.32 V off, where 0.25 was allowed and predicting no change gives 0.44. That supports a large change's direction, and not its size. The other quantities are unchecked. Measured with Al alone, in other stacks: +40 mV for each 10¹⁴/cm² (Suarez-Segovia et al., IEEE Electron Device Letters), and +0.12 V for 0.56 nm of its oxide (Zheng et al., IEEE Transactions on Electron Devices, 2022). No measured shift was compared for P.", "limits": "There is no silicon channel, gate metal or fixed charge, and the layer was put at the interface by hand. The potentials have no explicit long-range electrostatics. PET-MAD's energies favour large dipoles more than r²SCAN's do, so it probably exaggerates differences between layers. The slab's free faces can set its gap. The melt's height is fixed by an assumed volume for each oxide, which the added thickness mostly repeats.", "note": "This is one small glass. Its step scatters from glass to glass by 0.6 to 1.2 V, depending on the layer, so only the mean of many is a prediction. A state's shares are as the DFT code divides it among the atoms, and another division would give other shares.", "zero_of_the_shifts": "The blank only adds HfO₂ to HfO₂, which should shift nothing, yet its vacuum step lies 0.26 ± 0.05 V from that of the stack with no layer, for an unknown cause. So the zero of these shifts is unsure by about that much, and those from the blank were mostly more negative than the measured ones.", "threshold_shift_of_all_cells_V": {"mean": 0.041, "standard_error": 0.094, "cells": 127, "mean_from_the_stack_with_no_layer": 0.302}, "r2SCAN": {"vacuum_step_hafnia_less_silica_eV": -1.278, "slab_gap_eV": 3.951, "highest_filled_state_shares": {"O": 0.95, "Si": 0.0, "Hf": 0.04, "Al": 0.0, "P": 0.0}, "lowest_empty_state_shares": {"O": 0.42, "Si": 0.0, "Hf": 0.57, "Al": 0.0, "P": 0.0}, "threshold_shift_V": 0.188, "largest_force_left_eV_per_angstrom": 0.049, "dopants": {"Al": {"effective_coordination_number": 4.03, "oxygen_bond_angstrom": 1.769, "share_of_its_oxygens_on_Si": 0.3, "share_of_its_oxygens_on_Hf": 0.55}, "P": {"effective_coordination_number": 3.96, "oxygen_bond_angstrom": 1.535, "share_of_its_oxygens_on_Si": 0.12, "share_of_its_oxygens_on_Hf": 0.5}}, "Si_O_Si_bridges": 43, "oxygens_on_one_Si": 10, "O_O_bonds": 0}, "structure_from_the_learned_potentials": {"cell_angstrom": [10.5, 10.5, 29.0], "elements": "O O O Si O O Si Si O O O O O O Si O O Si Si O O O Si O O Si Si Si Si O O O Si Si O O O O O O O O O Si O Si O O O O O O Si Si Si O Si O Si O Si O O Si O Si Si O O O O O O O Hf Hf O O O Hf O O O Hf O Hf Hf O O O O Hf O Hf O O Hf O Hf O Hf O O Hf O Hf O O O O O O Hf O O O O Hf Hf Hf O O O O O Hf O Hf O O O Hf Hf Hf O O Hf O Hf O O O O O Al O O O Al Al O O O Al O O O O O O O Al Al O P P", "tags": "0101010001001100011110011111000000101000011100110011001110000000111100112121111221111222211111112111122221221222211122112221111212112112212211211111111111111111111111", "positions_angstrom": [[1.491, 1.993, 8.725], [2.232, 4.705, 10.02], [9.067, 2.102, 5.219], [2.803, 5.924, 13.96], [9.126, 8.83, 7.377], [3.059, 5.981, 12.343], [10.117, 4.784, 8.101], [3.852, 3.66, 6.388], [1.049, 8.034, 7.443], [4.928, 8.413, 10.116], [8.272, 7.332, 5.376], [5.706, 0.946, 7.946], [7.525, 1.986, 9.75], [0.391, 10.105, 8.903], [5.2, 6.271, 7.003], [8.322, 10.027, 5.181], [3.523, 3.583, 7.948], [0.824, 0.9, 9.732], [2.182, 6.075, 10.945], [0.398, 3.947, 11.91], [9.326, 8.554, 12.06], [2.605, 4.09, 5.476], [10.39, 8.672, 8.379], [2.003, 0.471, 10.8], [8.908, 5.998, 11.456], [8.552, 1.887, 11.013], [5.757, 9.646, 10.657], [9.561, 4.527, 11.195], [1.323, 4.971, 5.85], [8.034, 4.657, 5.573], [4.728, 7.453, 5.997], [4.507, 6.543, 8.45], [7.152, 0.854, 8.697], [3.943, 8.838, 6.293], [2.616, 7.321, 9.983], [4.949, 4.838, 6.298], [10.015, 4.594, 9.647], [9.481, 3.463, 7.397], [6.614, 1.457, 5.5], [8.233, 0.871, 7.478], [0.058, 4.29, 5.111], [6.974, 10.013, 9.644], [7.49, 3.066, 14.736], [3.841, 7.838, 9.092], [1.112, 4.947, 7.478], [1.286, 8.006, 5.831], [10.044, 1.533, 10.468], [3.533, 2.551, 10.308], [4.82, 10.1, 5.866], [6.773, 6.34, 7.264], [8.449, 3.41, 11.555], [9.94, 7.761, 9.625], [9.26, 3.594, 5.78], [5.319, 1.043, 6.356], [2.579, 3.277, 9.218], [2.373, 7.325, 14.73], [3.398, 1.216, 11.164], [9.29, 6.03, 7.461], [9.034, 8.709, 5.752], [0.013, 8.662, 5.103], [8.076, 6.075, 6.38], [2.578, 8.879, 5.442], [1.52, 6.485, 5.353], [8.101, 0.973, 5.855], [6.386, 9.195, 12.104], [1.398, 7.552, 16.041], [9.842, 7.319, 11.187], [0.79, 6.666, 11.542], [3.565, 8.89, 7.872], [4.25, 2.17, 5.96], [4.727, 0.345, 10.95], [8.197, 0.808, 12.126], [6.946, 5.371, 23.191], [9.366, 3.663, 19.787], [4.234, 5.608, 23.291], [4.704, 9.146, 19.624], [4.007, 2.341, 14.991], [5.809, 5.247, 16.614], [10.262, 7.621, 19.316], [4.351, 1.706, 23.33], [8.258, 0.257, 23.333], [7.686, 1.975, 18.375], [4.157, 4.764, 18.401], [8.49, 8.718, 18.96], [9.276, 0.506, 15.642], [7.016, 7.299, 22.504], [1.452, 3.564, 21.722], [5.313, 7.321, 23.724], [0.032, 3.489, 23.31], [8.257, 8.671, 17.059], [0.34, 5.104, 18.203], [1.285, 8.957, 18.61], [5.192, 7.311, 19.158], [0.797, 0.928, 15.982], [8.304, 1.303, 20.965], [2.306, 4.271, 16.796], [9.609, 9.079, 23.126], [2.181, 6.808, 20.144], [2.32, 5.451, 18.713], [7.848, 6.631, 18.743], [9.508, 1.792, 19.362], [8.075, 8.057, 23.897], [8.361, 6.182, 21.36], [9.224, 5.108, 22.884], [5.742, 1.955, 21.897], [4.229, 3.834, 16.461], [2.765, 2.115, 22.249], [4.945, 5.396, 21.476], [3.231, 9.261, 18.374], [2.38, 5.021, 22.728], [3.029, 10.498, 23.49], [8.534, 9.012, 21.416], [6.436, 3.877, 21.742], [6.754, 4.263, 19.866], [3.392, 9.407, 21.189], [2.237, 3.486, 19.787], [10.308, 6.768, 23.37], [4.224, 8.935, 22.96], [6.007, 5.649, 18.655], [8.288, 2.105, 16.44], [4.682, 3.656, 23.805], [5.542, 0.016, 23.45], [8.069, 3.296, 22.789], [10.126, 2.233, 17.371], [1.842, 0.396, 19.731], [9.371, 5.632, 19.578], [5.384, 7.776, 14.667], [9.436, 1.8, 22.667], [6.811, 0.594, 16.539], [0.257, 0.351, 23.278], [9.974, 10.18, 18.811], [0.366, 4.598, 16.26], [6.878, 0.116, 21.825], [3.102, 1.777, 18.892], [4.865, 2.32, 17.608], [2.928, 7.349, 23.186], [1.738, 0.219, 21.757], [6.745, 9.928, 19.245], [1.344, 6.826, 21.979], [5.849, 8.77, 21.557], [0.33, 1.822, 21.158], [0.185, 5.215, 21.284], [0.886, 8.795, 22.093], [4.775, 0.787, 19.488], [7.937, 9.851, 15.892], [0.16, 6.53, 15.85], [2.084, 7.128, 17.474], [9.463, 4.632, 14.082], [5.772, 9.195, 13.856], [6.143, 1.033, 18.244], [0.99, 9.125, 16.487], [4.68, 0.053, 14.078], [8.669, 4.358, 16.35], [5.683, 6.172, 15.084], [2.194, 1.378, 17.246], [3.352, 1.684, 12.728], [2.266, 0.522, 14.609], [7.236, 5.593, 14.444], [4.155, 5.302, 14.686], [7.492, 9.509, 14.244], [0.441, 2.682, 14.962], [0.461, 3.771, 13.581], [8.12, 9.655, 12.583], [1.622, 4.856, 14.289], [8.145, 4.453, 14.842], [3.601, 1.132, 14.172]]}, "structure_after_r2SCAN": {"cell_angstrom": [10.5, 10.5, 29.0], "elements": "O O O Si O O Si Si O O O O O O Si O O Si Si O O O Si O O Si Si Si Si O O O Si Si O O O O O O O O O Si O Si O O O O O O Si Si Si O Si O Si O Si O O Si O Si Si O O O O O O O Hf Hf O O O Hf O O O Hf O Hf Hf O O O O Hf O Hf O O Hf O Hf O Hf O O Hf O Hf O O O O O O Hf O O O O Hf Hf Hf O O O O O Hf O Hf O O O Hf Hf Hf O O Hf O Hf O O O O O Al O O O Al Al O O O Al O O O O O O O Al Al O P P", "tags": "0101010001001100011110011111000000101000011100110011001110000000111100112121111221111222211111112111122221221222211122112221111212112112212211211111111111111111111111", "positions_angstrom": [[1.491, 1.993, 8.725], [2.258, 4.702, 10.0], [9.067, 2.102, 5.219], [2.99, 5.841, 13.922], [9.126, 8.83, 7.377], [3.178, 5.934, 12.297], [10.117, 4.784, 8.101], [3.852, 3.66, 6.388], [1.049, 8.034, 7.443], [4.958, 8.408, 10.114], [8.272, 7.332, 5.376], [5.706, 0.946, 7.946], [7.545, 1.98, 9.755], [0.404, 10.099, 8.908], [5.2, 6.271, 7.003], [8.322, 10.027, 5.181], [3.523, 3.583, 7.948], [0.856, 0.889, 9.736], [2.247, 6.058, 10.938], [0.489, 3.906, 11.886], [9.419, 8.539, 12.075], [2.605, 4.09, 5.476], [10.39, 8.672, 8.379], [2.047, 0.468, 10.796], [8.993, 5.974, 11.484], [8.586, 1.874, 11.011], [5.806, 9.628, 10.658], [9.636, 4.5, 11.213], [1.323, 4.971, 5.85], [8.034, 4.657, 5.573], [4.728, 7.453, 5.997], [4.507, 6.543, 8.45], [7.152, 0.854, 8.697], [3.943, 8.838, 6.293], [2.642, 7.327, 9.988], [4.949, 4.838, 6.298], [10.029, 4.579, 9.646], [9.481, 3.463, 7.397], [6.614, 1.457, 5.5], [8.233, 0.871, 7.478], [0.058, 4.29, 5.111], [7.005, 10.0, 9.624], [7.674, 3.034, 14.734], [3.86, 7.846, 9.094], [1.112, 4.947, 7.478], [1.286, 8.006, 5.831], [10.078, 1.512, 10.478], [3.558, 2.542, 10.3], [4.82, 10.1, 5.866], [6.773, 6.34, 7.264], [8.516, 3.391, 11.569], [9.982, 7.742, 9.631], [9.26, 3.594, 5.78], [5.319, 1.043, 6.356], [2.591, 3.266, 9.218], [2.574, 7.239, 14.693], [3.451, 1.206, 11.158], [9.29, 6.03, 7.461], [9.034, 8.709, 5.752], [0.013, 8.662, 5.103], [8.076, 6.075, 6.38], [2.578, 8.879, 5.442], [1.52, 6.485, 5.353], [8.101, 0.973, 5.855], [6.468, 9.164, 12.086], [1.618, 7.472, 16.017], [9.919, 7.296, 11.199], [0.869, 6.65, 11.56], [3.565, 8.89, 7.872], [4.25, 2.17, 5.96], [4.781, 0.337, 10.936], [8.226, 0.783, 12.108], [7.288, 5.331, 23.182], [9.662, 3.632, 19.791], [4.576, 5.568, 23.282], [5.006, 9.099, 19.615], [4.188, 2.288, 14.98], [6.071, 5.205, 16.546], [10.576, 7.6, 19.296], [4.692, 1.666, 23.322], [8.6, 0.217, 23.324], [7.946, 1.952, 18.37], [4.441, 4.797, 18.335], [8.771, 8.683, 18.92], [9.45, 0.454, 15.641], [7.357, 7.259, 22.496], [1.794, 3.524, 21.713], [5.654, 7.281, 23.715], [0.374, 3.449, 23.302], [8.444, 8.64, 17.035], [0.619, 5.039, 18.192], [1.572, 8.922, 18.57], [5.584, 7.29, 19.147], [0.976, 0.847, 15.979], [8.636, 1.269, 20.955], [2.557, 4.186, 16.776], [9.95, 9.039, 23.117], [2.506, 6.746, 20.13], [2.594, 5.41, 18.685], [8.177, 6.582, 18.714], [9.789, 1.776, 19.347], [8.416, 8.017, 23.889], [8.703, 6.141, 21.351], [9.566, 5.068, 22.876], [6.083, 1.915, 21.889], [4.478, 3.811, 16.425], [3.106, 2.075, 22.24], [5.286, 5.356, 21.467], [3.532, 9.168, 18.368], [2.722, 4.981, 22.719], [3.37, 10.458, 23.481], [8.875, 8.972, 21.407], [6.778, 3.837, 21.734], [7.039, 4.239, 19.841], [3.725, 9.367, 21.186], [2.551, 3.435, 19.758], [10.649, 6.728, 23.362], [4.565, 8.895, 22.952], [6.319, 5.613, 18.606], [8.5, 2.076, 16.427], [5.023, 3.616, 23.796], [5.884, -0.024, 23.442], [8.411, 3.256, 22.78], [10.35, 2.253, 17.32], [2.138, 0.325, 19.726], [9.69, 5.61, 19.573], [5.554, 7.718, 14.636], [9.777, 1.76, 22.659], [7.004, 0.566, 16.556], [0.598, 0.311, 23.269], [10.258, 10.158, 18.713], [0.602, 4.486, 16.261], [7.22, 0.076, 21.816], [3.356, 1.722, 18.844], [5.088, 2.305, 17.598], [3.269, 7.309, 23.178], [2.079, 0.179, 21.748], [7.069, 9.924, 19.272], [1.686, 6.786, 21.97], [6.19, 8.73, 21.549], [0.66, 1.793, 21.139], [0.52, 5.168, 21.274], [1.228, 8.755, 22.085], [5.035, 0.73, 19.448], [8.093, 9.82, 15.88], [0.4, 6.426, 15.857], [2.336, 7.069, 17.438], [9.664, 4.569, 14.07], [5.894, 9.159, 13.847], [6.4, 1.014, 18.252], [1.22, 9.048, 16.444], [4.82, 0.023, 14.02], [8.871, 4.327, 16.334], [5.892, 6.114, 15.017], [2.365, 1.259, 17.26], [3.44, 1.669, 12.724], [2.436, 0.464, 14.608], [7.454, 5.552, 14.394], [4.367, 5.238, 14.617], [7.606, 9.497, 14.236], [0.638, 2.595, 14.918], [0.642, 3.703, 13.553], [8.2, 9.635, 12.568], [1.829, 4.758, 14.259], [8.348, 4.415, 14.831], [3.747, 1.101, 14.153]]}, "run_times": ["melt and quench of 2 cells with the learned potential PET-MAD, 64 runs (166 atoms): 2,057 to 5,194 s each on 4 vCPUs (AMD EPYC, Intel Xeon).", "r²SCAN relaxation, 127 runs (166 atoms): 99 to 726 s each on 16 vCPUs (AMD EPYC, Intel Xeon).", "HSE06 single point, 4 runs (166 atoms): 439 to 823 s each on 16 vCPUs (AMD EPYC, Intel Xeon)."]}